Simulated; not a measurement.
{"formula": "TaNb", "space_group": "Pm-3m", "property": "relaxed structure and formation energy", "method": {"name": "r²SCAN", "program": "dft", "known_error": "On alloys and other crystals with few anions or none in our tests, it missed measured formation enthalpies by 0.05 eV per atom and volumes by 1.5% on average. Its competing phases and elements may have used any of our builds. Put on one zero, their energies agreed within 0.13 meV per atom in nine of ten, but about one magnetic run in fifty ended in another state."}, "notes": ["A learned potential took the relaxation's first steps, and DFT finished it. No distortion of lower symmetry was looked for, except any that an order of spins or orbitals brings, so the crystal may be unstable against one.", "The values with spin–orbit coupling rest on a further run, with no atom moved. All the others leave it out.", "The hull is built from a list of measured and predicted phases of these elements, in the same method. Most of those were relaxed by a learned potential and then loosely by DFT, which in a few left the potential's cell as it was.", "In our tests the cohesive energies of 22 transition metals missed by 0.4 eV per atom on average, and a compound carries its elements' errors in proportion.", "The states at the Fermi level are averaged over about 0.1 eV.", "The formation energy is relative to bcc Ta and bcc Nb."], "structure": {"cell": {"a": 3.305}, "sites": [["Ta", "1a", 0, 0, 0], ["Nb", "1b", 0.5, 0.5, 0.5]], "relaxed_in": "r²SCAN", "before_relaxation": {"source": "a calculated one from the Open Quantum Materials Database", "space_group": "Pm-3m", "cell": {"a": 3.317}, "sites": [["Ta", "1a", 0, 0, 0], ["Nb", "1b", 0.5, 0.5, 0.5]]}}, "values": {"formation_energy_eV_per_atom": 0.005, "energy_above_hull_meV_per_atom": 11, "cohesive_energy_eV_per_atom": 7.19, "band_gap_eV": 0.0, "states_at_fermi_level_per_eV_per_atom": 1.33, "unenhanced_sommerfeld_coefficient_mJ_per_K2_per_mol_of_atoms": 3.12, "density_g_per_cm3": 12.6, "volume_Å3_per_atom": 18.05, "magnetic_order": "none", "formation_energy_with_spin_orbit_eV_per_atom": 0.002, "band_gap_with_spin_orbit_eV": 0.0, "states_at_fermi_level_with_spin_orbit_per_eV_per_atom": 1.35, "dimensions_of_bonding": 3, "is_polar": false, "nearest_neighbours_Å": {"Ta–Nb": 2.86}, "neighbours": {"Ta": "8 Nb at 2.86 Å and 6 Ta at 3.30 Å", "Nb": "8 Ta at 2.86 Å and 6 Nb at 3.30 Å"}, "lowest_mixture_of_other_formulas": [{"formula": "Ta2Nb3", "space_group": "C2/m", "share_of_atoms": 0.833, "formation_energy_eV_per_atom": -0.005, "structure_is_by_analogy": true}, {"formula": "Ta", "space_group": "P-42_1m", "share_of_atoms": 0.167, "formation_energy_eV_per_atom": -0.01, "lies_below_the_elements_reference": true, "structure_is_from": "the Materials Project"}], "energy_above_that_mixture_meV_per_atom": 11}, "measured": ["Measured on Nb0.5Ta0.5 (alloy, Im-3m): Sommerfeld coefficient 6.53 mJ/(K²·mol of atoms).", "Measured on Nb0.5Ta0.5 (alloy, Im-3m): Sommerfeld coefficient 6.3 mJ/(K²·mol of atoms)."], "notes_on_the_results": {"notes": ["Another structure of this formula, one from the Materials Project in space group Cmmm, lies 2 meV per atom below the crystal, which counts as a tie, and has nearly the same volume.", "The relaxed crystal is itself among the listed phases, one from OQMD.", "No lower state came from starting with parallel or opposed spins."]}, "run_times": {"relaxation_and_ground_state": ["The learned potential PET-MAD, first guess at the structure, which DFT may not use (2 atoms): 15 s on 4 vCPUs (AMD EPYC).", "r²SCAN single point, 13 runs: from 4 s (2 atoms, 1,458 k-points, light settings) to 13 s (4 atoms, 1,024 k-points, spin-polarised, light settings) on 4 vCPUs (AMD EPYC), summing to 85 s.", "r²SCAN relaxation, 2 runs (2 atoms, 5 steps): 7 s (2,916 k-points) and 9 s (5,488 k-points) on 4 vCPUs (AMD EPYC).", "r²SCAN single point with band energies (2 atoms, 1,372 k-points, bands at 204 k-points): 3 s on 4 vCPUs (AMD EPYC 9R45).", "r²SCAN single point with density of states (2 atoms, 3,456 k-points): 10 s on 4 vCPUs (Intel Xeon Platinum 8488C).", "r²SCAN+SOC single point with density of states (2 atoms, 3,456 k-points): 16 s on 4 vCPUs (Intel Xeon 6975P-C).", "Together these used 9.7 vCPU-minutes."]}}